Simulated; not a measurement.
{"formula": "Ba(OH)2·3H2O", "space_group": "Pnma", "property": "phonon spectrum", "method": {"name": "harmonic phonons by finite displacements in r²SCAN+rVV10", "program": "The DFT code for the forces and phonopy 4.13 for the interpolation, with our own scripts for the force constants and sums", "known_error": "In our tests of r²SCAN on insulators without moments, the highest optical frequency at Γ, without any longitudinal shift, was typically 1.3% from the measured one (91 crystals) and the entropy at 298 K 1.2% (62), with nine in ten within about 6 and 4%, but one soft polar mode was 30% too low."}, "notes": ["The force constants are from frozen waves at 8 distinct wavevectors, on a superlattice that is at least 11 Å across.", "The LO–TO splitting is from Born charges and ε∞ found by perturbation theory with r²SCAN.", "The optical frequencies at Γ are without the shift of the longitudinal modes.", "The sums over the modes are given whether or not the crystal survives to each temperature, and leave out anharmonicity and thermal expansion.", "An instability between the calculated wavevectors could be missed, as could a weak one to a uniform strain.", "The Debye temperature is that of a Debye spectrum with the same mean frequency, and can lie far from the usual one, which rests on the sound waves.", "The dispersion's lines are in the reciprocal axes of the conventional cell, and run from Γ up to the wave that doubles the primitive cell. A point with * is interpolated, which is least sure for the lowest branches, and can make a real mode imaginary. At ζ = 0 the longitudinal modes have their shift for that direction. Only the lowest and the highest modes are listed, and … stands for the rest.", "Wavevectors q are in the reciprocal axes of the conventional cell.", "The remaining notes are on the crystal's structure and ground state.", "The gap in r²SCAN+rVV10 is typically 20 to 30% too narrow, by our tests."], "caution": "Some of these results are doubtful; see the notes after them.", "structure": {"cell": {"a": 7.527, "b": 11.192, "c": 5.876}, "sites": [["Ba", "4c", 0.0337, 0.25, 0.078], ["O", "4c", 0.3946, 0.25, 0.9733], ["O", "8d", 0.0586, 0.0784, 0.7561], ["O", "8d", 0.2273, 0.0971, 0.3673], ["H", "8d", 0.0391, 0.5225, 0.2592], ["H", "8d", 0.0482, 0.6801, 0.396], ["H", "8d", 0.1686, 0.0839, 0.5196], ["H", "8d", 0.1965, 0.525, 0.8348]], "relaxed_in": "r²SCAN+rVV10", "starting_structure": "a measured one from the Crystallography Open Database"}, "values": {"has_imaginary_modes": false, "highest_frequency_cm-1": 3694, "optical_frequencies_at_gamma_cm-1": [52, 64, 66, 75, 77, 80, 85, 87, 98, 101, 110, 111, 118, 121, 130, 133, 141, 142, 145, 148, 154, 159, 161, 162, 165, 167, 169, 173, 179, 181, 183, 184, 189, 189, 193, 194, 198, 203, 211, 223, 226, 226, 230, 239, 241, 247, 249, 252, 252, 253, 256, 279, 287, 300, 303, 316, 316, 319, 329, 330, 335, 340, 344, 350, 352, 367, 381, 389, 395, 549, 551, 588, 589, 591, 595, 608, 613, 654, 661, 684, 703, 709, 731, 753, 784, 803, 808, 825, 826, 850, 852, 872, 875, 878, 881, 928, 935, 938, 962, 974, 977, 977, 1004, 1010, 1015, 1023, 1026, 1040, 1041, 1079, 1085, 1095, 1098, 1099, 1111, 1121, 1130, 1167, 1170, 1185, 1189, 1636, 1638, 1641, 1641, 1675, 1680, 1680, 1682, 1717, 1717, 1718, 1727, 2768, 2768, 2769, 2769, 2824, 2826, 2848, 2853, 2855, 2864, 2866, 2869, 2888, 2901, 2933, 2960, 3063, 3072, 3080, 3080, 3088, 3090, 3091, 3112, 3675, 3675, 3678, 3680, 3681, 3681, 3683, 3687], "highest_longitudinal_frequency_at_gamma_cm-1": 3694, "frequencies_at_zone_boundary_cm-1": {"q = (0, 1/2, 0)": [34, 34, 38, 38, 61, 61, 72, 72, 80, 80, 97, 97, 105, 105, 119, 119, 127, 127, 131, 131, 148, 148, 155, 155, 164, 164, 166, 166, 167, 167, 176, 176, 181, 181, 187, 187, 191, 191, 196, 196, 209, 209, 227, 227, 231, 231, 236, 236, 250, 250, 252, 252, 275, 275, 280, 280, 303, 303, 306, 306, 327, 327, 336, 336, 356, 356, 356, 356, 383, 383, 388, 388, 549, 549, 589, 589, 593, 593, 610, 610, 663, 663, 693, 693, 721, 721, 767, 767, 816, 816, 817, 817, 864, 864, 865, 865, 878, 878, 934, 934, 946, 946, 977, 977, 992, 992, 1015, 1015, 1021, 1021, 1042, 1042, 1081, 1081, 1100, 1100, 1103, 1103, 1125, 1125, 1168, 1168, 1191, 1191, 1639, 1639, 1639, 1639, 1680, 1680, 1680, 1680, 1718, 1718, 1722, 1722, 2768, 2768, 2768, 2768, 2842, 2842, 2853, 2853, 2854, 2854, 2880, 2880, 2919, 2919, 2959, 2959, 3073, 3073, 3080, 3080, 3091, 3091, 3105, 3105, 3675, 3675, 3681, 3681, 3682, 3682, 3687, 3687], "q = (1/2, 0, 0)": [48, 48, 52, 52, 62, 62, 63, 63, 82, 82, 85, 85, 108, 108, 123, 123, 129, 129, 139, 139, 142, 142, 146, 146, 148, 148, 164, 164, 168, 168, 173, 173, 182, 182, 189, 189, 200, 200, 203, 203, 213, 213, 213, 213, 236, 236, 239, 239, 250, 250, 253, 253, 258, 258, 293, 293, 294, 294, 313, 313, 320, 320, 339, 339, 342, 342, 354, 354, 374, 374, 399, 399, 568, 568, 572, 572, 599, 599, 603, 603, 668, 668, 684, 684, 736, 736, 757, 757, 806, 806, 828, 828, 857, 857, 865, 865, 912, 912, 915, 915, 954, 954, 967, 967, 995, 995, 1014, 1014, 1029, 1029, 1030, 1030, 1097, 1097, 1105, 1105, 1133, 1133, 1136, 1136, 1154, 1154, 1164, 1164, 1638, 1638, 1640, 1640, 1678, 1678, 1681, 1681, 1716, 1716, 1725, 1725, 2768, 2768, 2769, 2769, 2825, 2825, 2849, 2849, 2866, 2866, 2868, 2868, 2893, 2893, 2978, 2978, 3059, 3059, 3087, 3087, 3094, 3094, 3109, 3109, 3677, 3677, 3677, 3677, 3680, 3680, 3688, 3688], "q = (1/2, 1/2, 0)": [52, 52, 52, 52, 60, 60, 60, 60, 88, 88, 88, 88, 117, 117, 117, 117, 130, 130, 130, 130, 144, 144, 144, 144, 158, 158, 158, 158, 170, 170, 170, 170, 188, 188, 188, 188, 200, 200, 200, 200, 209, 209, 209, 209, 240, 240, 240, 240, 248, 248, 248, 248, 279, 279, 279, 279, 306, 306, 306, 306, 321, 321, 321, 321, 356, 356, 356, 356, 387, 387, 387, 387, 570, 570, 570, 570, 601, 601, 601, 601, 677, 677, 677, 677, 743, 743, 743, 743, 817, 817, 817, 817, 863, 863, 863, 863, 913, 913, 913, 913, 961, 961, 961, 961, 1003, 1003, 1003, 1003, 1029, 1029, 1029, 1029, 1101, 1101, 1101, 1101, 1134, 1134, 1134, 1134, 1159, 1159, 1159, 1159, 1639, 1639, 1639, 1639, 1679, 1679, 1679, 1679, 1720, 1720, 1720, 1720, 2768, 2768, 2768, 2768, 2844, 2844, 2844, 2844, 2863, 2863, 2863, 2863, 2931, 2931, 2931, 2931, 3076, 3076, 3076, 3076, 3103, 3103, 3103, 3103, 3677, 3677, 3677, 3677, 3684, 3684, 3684, 3684], "q = (0, 1/2, 1/2)": [54, 54, 55, 55, 63, 63, 80, 80, 94, 94, 95, 95, 111, 111, 115, 115, 122, 122, 131, 131, 139, 139, 143, 143, 152, 152, 165, 165, 173, 173, 174, 174, 181, 181, 183, 183, 191, 191, 195, 195, 209, 209, 220, 220, 245, 245, 245, 245, 255, 255, 258, 258, 270, 270, 278, 278, 304, 304, 317, 317, 322, 322, 328, 328, 350, 350, 357, 357, 380, 380, 389, 389, 556, 556, 556, 556, 618, 618, 619, 619, 661, 661, 690, 690, 715, 715, 768, 768, 836, 836, 850, 850, 865, 865, 868, 868, 873, 873, 902, 902, 948, 948, 975, 975, 981, 981, 1016, 1016, 1036, 1036, 1039, 1039, 1090, 1090, 1095, 1095, 1104, 1104, 1112, 1112, 1182, 1182, 1186, 1186, 1655, 1655, 1660, 1660, 1662, 1662, 1669, 1669, 1718, 1718, 1723, 1723, 2794, 2794, 2798, 2798, 2816, 2816, 2830, 2830, 2869, 2869, 2878, 2878, 2907, 2907, 2909, 2909, 3071, 3071, 3075, 3075, 3091, 3091, 3146, 3146, 3676, 3676, 3678, 3678, 3681, 3681, 3682, 3682], "q = (0, 0, 1/2)": [54, 54, 54, 54, 61, 61, 79, 79, 94, 94, 100, 100, 107, 107, 112, 112, 122, 122, 137, 137, 139, 139, 144, 144, 144, 144, 163, 163, 166, 166, 180, 180, 181, 181, 188, 188, 196, 196, 197, 197, 203, 203, 216, 216, 240, 240, 244, 244, 250, 250, 264, 264, 273, 273, 291, 291, 299, 299, 314, 314, 322, 322, 332, 332, 336, 336, 360, 360, 381, 381, 391, 391, 551, 551, 562, 562, 616, 616, 620, 620, 658, 658, 689, 689, 716, 716, 778, 778, 834, 834, 851, 851, 853, 853, 864, 864, 890, 890, 896, 896, 947, 947, 975, 975, 981, 981, 1018, 1018, 1035, 1035, 1041, 1041, 1091, 1091, 1096, 1096, 1107, 1107, 1108, 1108, 1183, 1183, 1184, 1184, 1656, 1656, 1658, 1658, 1665, 1665, 1666, 1666, 1717, 1717, 1724, 1724, 2793, 2793, 2802, 2802, 2806, 2806, 2853, 2853, 2855, 2855, 2868, 2868, 2905, 2905, 2918, 2918, 3068, 3068, 3083, 3083, 3084, 3084, 3147, 3147, 3676, 3676, 3679, 3679, 3681, 3681, 3682, 3682], "q = (1/2, 0, 1/2)": [60, 60, 64, 64, 65, 65, 73, 73, 90, 90, 103, 103, 105, 105, 115, 115, 120, 120, 127, 127, 131, 131, 140, 140, 157, 157, 163, 163, 173, 173, 182, 182, 184, 184, 189, 189, 195, 195, 202, 202, 205, 205, 206, 206, 241, 241, 249, 249, 251, 251, 253, 253, 277, 277, 279, 279, 303, 303, 310, 310, 324, 324, 334, 334, 338, 338, 356, 356, 383, 383, 389, 389, 554, 554, 566, 566, 616, 616, 619, 619, 673, 673, 675, 675, 739, 739, 749, 749, 836, 836, 840, 840, 856, 856, 865, 865, 878, 878, 897, 897, 961, 961, 961, 961, 1004, 1004, 1006, 1006, 1030, 1030, 1032, 1032, 1091, 1091, 1098, 1098, 1147, 1147, 1148, 1148, 1151, 1151, 1154, 1154, 1661, 1661, 1661, 1661, 1662, 1662, 1663, 1663, 1718, 1718, 1723, 1723, 2797, 2797, 2798, 2798, 2816, 2816, 2827, 2827, 2860, 2860, 2864, 2864, 2905, 2905, 2929, 2929, 3068, 3068, 3083, 3083, 3098, 3098, 3128, 3128, 3677, 3677, 3680, 3680, 3680, 3680, 3682, 3682], "q = (1/2, 1/2, 1/2)": [64, 64, 64, 64, 69, 69, 69, 69, 97, 97, 97, 97, 113, 113, 113, 113, 118, 118, 118, 118, 141, 141, 141, 141, 154, 154, 154, 154, 180, 180, 180, 180, 188, 188, 188, 188, 197, 197, 197, 197, 209, 209, 209, 209, 240, 240, 240, 240, 257, 257, 257, 257, 276, 276, 276, 276, 308, 308, 308, 308, 322, 322, 322, 322, 355, 355, 355, 355, 384, 384, 384, 384, 560, 560, 560, 560, 618, 618, 618, 618, 676, 676, 676, 676, 741, 741, 741, 741, 846, 846, 846, 846, 852, 852, 852, 852, 891, 891, 891, 891, 961, 961, 961, 961, 1005, 1005, 1005, 1005, 1031, 1031, 1031, 1031, 1094, 1094, 1094, 1094, 1148, 1148, 1148, 1148, 1153, 1153, 1153, 1153, 1658, 1658, 1658, 1658, 1665, 1665, 1665, 1665, 1720, 1720, 1720, 1720, 2797, 2797, 2797, 2797, 2818, 2818, 2818, 2818, 2869, 2869, 2869, 2869, 2913, 2913, 2913, 2913, 3073, 3073, 3073, 3073, 3116, 3116, 3116, 3116, 3678, 3678, 3678, 3678, 3681, 3681, 3681, 3681]}, "dispersion_cm-1": {"(ζ, 0, 0)": {"ζ = 0": [0, 0, 0, 52, 64, 66, 75, 77, 81, 85, 87, 98, 101, 110, 111, 118, 121, "…", 3678, 3680, 3681, 3681, 3683, 3694], "ζ = 1/4*": [27, 29, 49, 55, 59, 65, 71, 71, 72, 80, 90, 95, 97, 113, 115, "…", 3679, 3679, 3681, 3685, 3692], "ζ = 1/2": [48, 48, 52, 52, 62, 62, 63, 63, 82, 82, 85, 85, 108, 108, 123, 123, 129, 129, 139, 139, 142, 142, 146, 146, 148, 148, 165, 165, 168, 168, "…", 3109, 3109, 3677, 3677, 3677, 3677, 3680, 3680, 3688, 3688]}, "(0, ζ, 0)": {"ζ = 0": [0, 0, 0, 52, 64, 66, 75, 77, 81, 85, 87, 98, 101, 110, 111, 118, 121, "…", 3675, 3680, 3681, 3681, 3683, 3687, 3687], "ζ = 1/4*": [18, 20, 29, 47, 58, 68, 74, 77, 78, 82, 91, 98, 101, 114, 116, "…", 3680, 3681, 3682, 3683, 3687, 3687], "ζ = 1/2": [34, 34, 38, 38, 61, 61, 72, 72, 80, 80, 97, 97, 105, 105, 119, 119, 127, 127, 131, 131, 148, 148, 155, 155, 164, 164, 166, 166, 167, 167, "…", 3105, 3105, 3675, 3675, 3681, 3681, 3682, 3682, 3687, 3687]}, "(0, 0, ζ)": {"ζ = 0": [0, 0, 0, 52, 64, 66, 75, 77, 81, 85, 87, 98, 102, 110, 111, 118, 121, "…", 3678, 3680, 3681, 3681, 3684, 3687], "ζ = 1/4*": [32, 33, 57, 62, 65, 66, 67, 72, 85, 88, 88, 97, 100, 110, 117, "…", 3680, 3681, 3681, 3683, 3684], "ζ = 1/2": [54, 54, 54, 54, 61, 61, 79, 79, 94, 94, 100, 100, 107, 107, 112, 112, 122, 122, 137, 137, 139, 139, 144, 144, 145, 145, 163, 163, 166, 166, "…", 3147, 3147, 3676, 3676, 3679, 3679, 3681, 3681, 3682, 3682]}}, "density_of_states": {"bin_width_cm-1": 200, "percent_of_modes": [23, 19, 3, 7, 10, 11, 0, 0, 7, 0, 0, 0, 0, 2, 7, 5, 0, 0, 5]}, "mean_frequency_cm-1": 1077, "mean_frequency_by_element_cm-1": {"Ba": 96, "O": 357, "H": 1649}, "debye_temperature_of_the_mean_frequency_K": 2065, "widest_gap_cm-1": 1038, "branch_groups": [{"branches": 72, "range_cm-1": [0, 409], "kinetic_energy_percent": {"O": 77, "Ba": 17}}, {"branches": 8, "range_cm-1": [544, 621], "kinetic_energy_percent": {"H": 93}}, {"branches": 8, "range_cm-1": [654, 784], "kinetic_energy_percent": {"H": 96}}, {"branches": 24, "range_cm-1": [803, 1044], "kinetic_energy_percent": {"H": 97}}, {"branches": 12, "range_cm-1": [1079, 1199], "kinetic_energy_percent": {"H": 97}}, {"branches": 8, "range_cm-1": [1636, 1684], "kinetic_energy_percent": {"H": 95}}, {"branches": 4, "range_cm-1": [1716, 1730], "kinetic_energy_percent": {"H": 94}}, {"branches": 24, "range_cm-1": [2768, 3147], "kinetic_energy_percent": {"H": 93}}, {"branches": 8, "range_cm-1": [3675, 3694], "kinetic_energy_percent": {"H": 94}}], "zero_point_energy_meV_per_atom": 200.2, "vibrational_free_energy_meV_per_atom": {"50 K": 200, "100 K": 199, "200 K": 192, "298 K": 180, "600 K": 121, "1000 K": 3}, "vibrational_entropy_J_per_K_mol_atoms": {"50 K": 1.2, "100 K": 4.0, "200 K": 9.3, "298 K": 13.6, "600 K": 23.6, "1000 K": 32.8}, "isochoric_heat_capacity_J_per_K_mol_atoms": {"50 K": 2.4, "100 K": 5.8, "200 K": 9.5, "298 K": 12.0, "600 K": 16.5, "1000 K": 19.6}, "isochoric_specific_heat_at_298_K_J_per_g_K": 0.743, "mean_on_site_force_constant_N_per_m": {"Ba": 108, "O": 413, "H": 228}, "rms_displacement_along_one_axis_at_298_K_Å": {"Ba": 0.11, "O": 0.136, "H": 0.171}, "rms_displacement_along_one_axis_at_0_K_Å": {"Ba": 0.041, "O": 0.073, "H": 0.132}, "rms_displacement_by_axis_at_298_K_Å": {"Ba": {"a": 0.106, "b": 0.116, "c": 0.106}, "O": {"a": 0.136, "b": 0.133, "c": 0.138}, "H": {"a": 0.168, "b": 0.162, "c": 0.181}}}, "ground_state": {"method": "r²SCAN+rVV10", "program": "dft", "energy_above_hull_meV_per_atom": 0, "magnetic_order": "none"}, "notes_on_the_results": {"notes": ["The zone's boundary is listed only where a wave doubles the cell. The softest mode there has 66% of its kinetic energy on Ba and 31% on O, and moves the atoms mostly along c.", "The displacements are rough, since they rest on long waves that slide layers, chains or molecules past one another."]}, "run_times": {"this_property": ["r²SCAN+rVV10 single point, 197 runs: from 8 s (56 atoms, 32 k-points) to 39 s (112 atoms, 16 k-points) on 16 vCPUs, summing to 67 min.", "r²SCAN DFPT permittivity and Born charges with their ground state (56 atoms, 16 k-points, further k-points of its own for the field's response): 26 s on 16 vCPUs (AMD EPYC).", "phonopy, phonon spectrum and thermal properties from given force constants (56 atoms): 15 s on 4 vCPUs (AMD EPYC).", "phonopy, phonon density of states from given force constants (56 atoms): 6 s on 4 vCPUs (AMD EPYC).", "phonopy, phonon dispersion from given force constants (56 atoms): 3 s on 4 vCPUs (AMD EPYC).", "Together these used 18 vCPU-hours."]}}